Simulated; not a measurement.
{"formula": "CdZnTe2", "space_group": "Cm", "property": "effective masses", "method": {"name": "r²SCAN+rVV10 without spin–orbit coupling or phonons, as the bare bands' conductivity masses, averaged over each edge's carriers at 300 K", "program": "The DFT code and BoltzTraP2 26.3.1", "known_error": "In our tests against HSE06 with spin–orbit coupling, r²SCAN's mean masses were 8% off for the electrons of 12 semiconductors and 13% off for the holes of nine, which were mostly too light."}, "notes": ["A carrier's mass is the harmonic mean over directions.", "The distance to the next band is the least at one k-point, among the states within 0.1 eV of the edge.", "Spin–orbit coupling on its heavy atoms can change the masses markedly.", "The remaining notes are on the crystal's structure and ground state.", "The gap in r²SCAN+rVV10 is typically 20 to 30% too narrow, by our tests.", "With spin–orbit coupling a gap in r²SCAN+rVV10 is usually too narrow, so it needn't be nearer the real one than the gap without."], "structure": {"cell": {"a": 14.74, "b": 4.433, "c": 7.747, "beta": 99.74}, "sites": [["Cd", "2a", 0, 0, 0], ["Cd", "2a", 0.2449, 0, 0.7371], ["Zn", "2a", 0.4938, 0, 0.4858], ["Zn", "2a", 0.7488, 0, 0.2468], ["Te", "2a", 0.1938, 0, 0.0712], ["Te", "2a", 0.4383, 0, 0.7911], ["Te", "2a", 0.6753, 0, 0.5347], ["Te", "2a", 0.9306, 0, 0.3174]], "relaxed_in": "r²SCAN+rVV10", "starting_structure": "a calculated one from the Alexandria database"}, "values": {"electron_mass_mₑ": 0.11, "electron_masses_by_direction_mₑ": {"along b": 0.11, "at 38° from c": 0.11, "at 38° from the normal to the bc plane": 0.11}, "electron_density_of_states_mass_mₑ": 0.1, "effective_density_of_conduction_states_at_300_K_per_cm3": 8.4e+17, "conduction_bottom_at": "Γ", "distance_to_the_next_conduction_band_eV": 0.6, "hole_mass_mₑ": 0.5, "hole_masses_by_direction_mₑ": {"along b": 0.3, "at 27° from the normal to the ab plane": 0.59, "at 27° from a": 1.1}, "hole_density_of_states_mass_mₑ": 0.82, "effective_density_of_valence_states_at_300_K_per_cm3": 1.8e+19, "valence_top_at": "Γ", "distance_to_the_next_valence_band_eV": 0.01}, "ground_state": {"method": "r²SCAN+rVV10", "program": "dft", "energy_above_hull_meV_per_atom": 8, "magnetic_order": "none"}, "run_times": {"this_property": ["r²SCAN+rVV10 single point with band energies, 2 runs (8 atoms, 36 k-points): 12 s (bands at 19 k-points) and 22 s (bands at 64 k-points) on 4 vCPUs (AMD EPYC).", "r²SCAN+rVV10 single point with band energies, 4 runs (8 atoms, 36 k-points): from 12 s (bands at 276 k-points) to 17 s (bands at 257 k-points) on 16 vCPUs (AMD EPYC), summing to 58 s.", "BoltzTraP2, band interpolation and Boltzmann transport (8 atoms, 4 bands, 592 irreducible k-points): 29 s on 4 vCPUs (AMD EPYC).", "Together these used 20 vCPU-minutes."]}}